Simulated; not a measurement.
{"formula": "PdCu3Zn4", "space_group": "P4/mmm", "property": "Bader charges", "method": {"name": "r²SCAN, with Bader's analysis of the density", "program": "our DFT code", "known_error": "In our tests on over 100 crystals, our DFT code's and VASP's mean charges of an element differed by 0.01 e in the median, and by about 0.3 e at most, in perchlorates, where our DFT code's match a calculation with all the electrons."}, "notes": ["Sites are numbered by element in the order of the structure's list, and are given only where an element's atoms differ by 0.05 e or more.", "A Bader charge is not an oxidation state: in a salt it's usually smaller, and in an alloy it also counts how the atoms share the space.", "Our own script averages the atoms' charges, and gives any maximum of the density on a bond between two like atoms of a non-metal or metalloid to those atoms.", "Electrons between the atoms, as in an electride, count as an atom's unless the density has a maximum there."], "caution": "The crystal's structure or ground state is in some doubt; see the notes after the results.", "structure": {"cell": {"a": 4.14, "c": 6.012}, "sites": [["Pd", "1a", 0, 0, 0], ["Cu", "1b", 0, 0, 0.5], ["Cu", "1c", 0.5, 0.5, 0], ["Cu", "1d", 0.5, 0.5, 0.5], ["Zn", "4i", 0, 0.5, 0.2578]], "relaxed_in": "r²SCAN", "starting_structure": "a calculated one from the Alexandria database"}, "values": {"mean_charges_e": {"Pd": -0.63, "Cu": -0.13, "Zn": 0.26}, "charges_of_unlike_sites_e": {"Cu1": -0.13, "Cu2": -0.07, "Cu3": -0.2}, "mean_basin_volumes_Å3": {"Pd": 16.9, "Cu": 12.7, "Zn": 12.0}}, "ground_state": {"method": "r²SCAN", "program": "our DFT code", "energy_above_hull_meV_per_atom": 15, "magnetic_order": "none"}, "notes_on_the_results": {"notes": ["The remaining notes are on the crystal's structure and ground state.", "The crystal's relaxation moved far from the starting structure.", "The crystal's relaxation began in space group Pmma with 16 atoms in the primitive cell, and ended within 0.03 Å of the higher symmetry of space group P4/mmm."]}, "run_times": {"this_property": ["Our DFT code, r²SCAN single point with Bader charges (8 atoms, 864 k-points): 51 s on 4 vCPUs (Intel Xeon)."]}}